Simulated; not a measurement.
{"formula": "La5Ag2In", "space_group": "I4/mcm", "property": "relaxed structure and formation energy", "method": {"name": "r²SCAN", "program": "dft", "known_error": "On alloys and other crystals with few anions or none in our tests, it missed measured formation enthalpies by 0.05 eV per atom and volumes by 1.5% on average. Its competing phases and elements may have used any of our builds. Put on one zero, their energies agreed within 0.13 meV per atom in nine of ten, but about one magnetic run in fifty ended in another state."}, "notes": ["A learned potential took the relaxation's first steps, and DFT finished it. No distortion of lower symmetry was looked for, except any that an order of spins or orbitals brings, so the crystal may be unstable against one.", "The hull is built from a list of measured and predicted phases of these elements, in the same method. Most of those were relaxed by a learned potential and then loosely by DFT, which in a few left the potential's cell as it was.", "In our tests the cohesive energies of 22 transition metals missed by 0.4 eV per atom on average, and a compound carries its elements' errors in proportion.", "The states at the Fermi level are averaged over about 0.1 eV.", "A label such as La1 counts that element's sites, in the structure's order.", "The formation energy is relative to double hcp La, fcc Ag and tetragonal In.", "Our list of phases has no other structure of this formula, so none was compared."], "caution": "Some of these results are doubtful; see the notes after them.", "structure": {"cell": {"a": 8.549, "c": 13.767}, "sites": [["La", "4c", 0, 0, 0], ["La", "16l", 0.1586, 0.6586, 0.1498], ["Ag", "8h", 0.3713, 0.8713, 0], ["In", "4a", 0, 0, 0.25]], "relaxed_in": "r²SCAN", "before_relaxation": {"source": "a calculated one from the Alexandria database", "space_group": "I4/mcm", "cell": {"a": 8.57, "c": 13.632}, "sites": [["La", "4c", 0, 0, 0], ["La", "16l", 0.1583, 0.6583, 0.1501], ["Ag", "8h", 0.3702, 0.8702, 0], ["In", "4a", 0, 0, 0.25]]}}, "values": {"formation_energy_eV_per_atom": -0.306, "energy_above_hull_meV_per_atom": 24, "cohesive_energy_eV_per_atom": 3.78, "band_gap_eV": 0.0, "states_at_fermi_level_per_eV_per_atom": 1.06, "unenhanced_sommerfeld_coefficient_mJ_per_K2_per_mol_of_atoms": 2.51, "density_g_per_cm3": 6.77, "volume_Å3_per_atom": 31.44, "magnetic_order": "ferromagnetic", "kind_of_order_is_decided_in_this_method": false, "net_moment_μB_per_formula_unit": 0.99, "dimensions_of_bonding": 3, "is_polar": false, "nearest_neighbours_Å": {"Ag–Ag": 3.11, "La–Ag": 3.22, "La–In": 3.44}, "neighbours": {"La1": "4 Ag at 3.36 Å, 2 In at 3.44 Å and 8 La at 3.82 Å", "La2": "3 Ag (2 at 3.22 and 1 at 3.30 Å), 2 In at 3.50 Å and 6 La at 3.53 to 3.87 Å", "Ag": "1 Ag at 3.11 Å and 8 La (4 at 3.22, 2 at 3.30 and 2 at 3.36 Å)", "In": "10 La (2 at 3.44 and 8 at 3.50 Å)"}, "lowest_mixture_of_other_formulas": [{"formula": "LaAg", "space_group": "Pnma", "share_of_atoms": 0.5, "formation_energy_eV_per_atom": -0.268, "structure_is_by_analogy": true}, {"formula": "La3In", "space_group": "P6_3/mmc", "share_of_atoms": 0.5, "formation_energy_eV_per_atom": -0.392, "structure_is_by_analogy": true}], "energy_above_that_mixture_meV_per_atom": 24}, "notes_on_the_results": {"notes": ["A rougher run with slight opposed spins ended close enough in energy to parallel spins that those may not be the lowest, so the kind of order isn't decided.", "The La₃In in the mixture lies 6 meV per atom below a measured form, which is in space group Pm-3m (COD 1538828).", "DFT often gives a metal weak moments that the real one lacks, so this one's may not be real."]}, "run_times": {"relaxation_and_ground_state": ["The learned potential PET-MAD, first guess at the structure, which DFT may not use (16 atoms): 8 s on 4 vCPUs (AMD EPYC).", "r²SCAN single point, 5 runs (16 atoms): from 23 s (75 k-points, light settings) to 3.2 min (75 k-points, spin-polarised, light settings) on 4 vCPUs (Intel Xeon), summing to 8.8 min.", "r²SCAN single point, 5 runs (16 atoms): from 25 s (200 k-points) to 87 s (75 k-points, spin-polarised, light settings) on 16 vCPUs, summing to 4.3 min.", "r²SCAN relaxation, 2 runs (16 atoms): 24 s (200 k-points, 4 steps) and 57 s (75 k-points, spin-polarised, 6 steps) on 16 vCPUs (Intel Xeon).", "r²SCAN single point with band energies (16 atoms, 200 k-points, bands at 61 k-points, spin-polarised): 1.7 min on 16 vCPUs (AMD EPYC).", "Together these used 2.6 vCPU-hours."]}}